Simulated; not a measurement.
{"formula": "LaAu3Si", "space_group": "I4mm", "property": "optical response and colour of a metal", "method": {"name": "r²SCAN", "program": "dft", "known_error": "In our tests on 21 metals, its reflectance near 633 nm missed the measured one by 4 percentage points in the median, but by 19 to 28 in copper, TiN and AuAl₂, and in an earlier test by 38 in VN."}, "notes": ["The spectrum is that of independent particles, without local fields or spin–orbit coupling. The free electrons' damping isn't calculated, but taken as 0.1 eV. The transitions between bands are smeared by 0.1 eV, and their lifetimes, which would smooth peaks and dips, are left out.", "A reflectance is a flat surface's at normal incidence, and the colour is that of its mirror reflection in daylight. They and ε are means over polarisations. The film is free-standing and has that mean ε, and the sunlight is AM1.5G. The sphere is far smaller than the wavelength, and a value for a range is a mean over photon energy.", "r²SCAN puts the filled d bands of Au too high, so any transitions from them begin too low, in a true metal by some tenths of an eV. r²SCAN misplaces the f levels of La, so the transitions from or to them are unreliable.", "The lowest plasmon is taken as the first energy at which ε₁ rises through zero with an ε₂ under 2, or under 5 if that zero is sharp. The strongest peak of energy loss can lie far higher. Over 8 eV ε₁ often grazes zero, so the plasmon can be many eV wide, and another zero could have counted. Its energy hasn't been tested against measurement."], "values": {"unscreened_plasma_energy_of_free_electrons_eV": 4.95, "least_unscreened_plasma_energy_over_polarisations_eV": 4.82, "polarisation_of_plasmon_and_onset": "none, as they are those of the mean ε", "lowest_plasmon_eV": 11.49, "interband_onset_eV": null, "reflectance_percent": {"450 nm": 45, "550 nm": 58, "633 nm": 65, "650 nm": 69}, "permittivity_at_633_nm": {"ε1": -8.9, "ε2": 12}, "interband_ε2": {"0.5 eV": 23, "0.75 eV": 24, "1 eV": 32, "1.25 eV": 36, "1.5 eV": 39, "2 eV": 12, "3 eV": 7.4, "5 eV": 7.9}, "plasmonic_quality_−ε1/ε2_at_633_nm": 0.75, "colour_CIELAB": {"L*": 81, "a*": 1, "b*": 12, "C*": 12}, "sunlight_absorbed_by_an_opaque_piece_percent": 38, "daylight_through_a_10_nm_film_percent": 35, "width_of_hyperbolic_range_eV": 0.0, "absorption_of_a_small_sphere_in_water_um2_per_um3": {"400 to 700 nm": 26, "700 to 1350 nm": 3.9}, "mean_interband_ε2_from_800_to_2500_nm": 31}, "structure": {"cell": {"a": 4.522, "c": 10.258}, "sites": [["La", "2a", 0, 0, 0], ["Au", "2a", 0, 0, 0.4076], ["Au", "4b", 0, 0.5, 0.2385], ["Si", "2a", 0, 0, 0.6395]], "relaxed_in": "r²SCAN", "starting_structure": "a calculated one from the Alexandria database"}, "ground_state": {"method": "r²SCAN", "program": "dft", "energy_above_hull_meV_per_atom": 2, "magnetic_order": "none"}, "notes_on_the_results": {"notes": ["The free electrons' plasma energy is 4.95 eV (4.8 across c and 5.2 along c). The mean ε₁ first rises through zero at 1.10 eV, but with an ε₂ of 32 that is too damped to count as a plasmon. The lowest zero that is sharp, or has little loss, is the plasmon at 11.49 eV.", "Up to 8 eV, the mean ε₂ of the transitions between bands has a local peak of 41 at 1.4 eV. It is already over 1 at 0.3 eV, the lowest energy that is looked at, so no onset is given. A clear window, in which it stays under 1 just above the plasmon, is looked for only where the plasmon lies under 5 eV.", "At 633 nm, depending on the polarisation, it reflects 63% across c and 68% along c, a contrast of 5 points.", "The absorption of a small sphere of it in water has no strong, clear peak between 0.5 and 5 eV, but rises to 59 μm² per μm³ by 5 eV. The sphere's plasmon needs ε₁ near −3.5 and a small ε₂.", "From 4.27 eV to 5.32 eV, ε₁ is negative for one polarisation and positive for another, and that is the widest of several such stretches. But to count as hyperbolic it has to be larger in size than ε₂ in both, and no such range is 0.05 eV wide. Within that stretch it comes nearest at 4.44 eV, where ε is −1.2 + 8.1i across c and 3.3 + 7.3i along c."]}, "run_times": {"this_property": ["r²SCAN single point with independent-particle optics (5 atoms, 600 k-points, 43 empty bands): 8.6 min on 4 vCPUs (AMD EPYC)."]}}